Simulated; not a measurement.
{"formula": "CuZn2GaSe4", "space_group": "I-42m", "property": "point defect", "of": {"defect": "Ga on Zn's site"}, "method": {"name": "r²SCAN supercell at one k-point, searched from several starting structures in PBEsol, corrected for its size, and set against HSE06's band edges", "program": "VASP 6.6.1, with our DFT code for the band edges and the permittivity, and pydefect 0.10.1 for the correction", "known_error": "This sort of defect wasn't checked systematically, but donors' levels deeper than 0.1 eV were 0.4 eV from measured ones on average, and anion vacancies' 0.6 eV; formation energies were 0.5 eV off for Schottky and Frenkel pairs, nearly all in halides, and a like calculation of neutral oxygen vacancies was 0.8 eV off."}, "notes": ["Charges from +1 to −1 were calculated, in a supercell of 48 atoms whose images lie 10.5 Å apart. There, at one mean-value k-point, away from Γ, VASP relaxed eleven defect structures with PBEsol, and then, with r²SCAN, the best at each charge that the defect held. A relaxation stops, often at its first step in the second functional, once it is predicted to gain under 4 meV more in the first or 8 meV in the second, and that gain is counted. One that runs out of steps may have up to 50 meV left. The size correction (after Kumagai and Oba) uses a static permittivity of 10.3 to 10.5 by axis.", "Only the nearest neighbours are listed, so longer bonds may be left out.", "The remaining notes are on the crystal's structure and ground state.", "r²SCAN puts Cu's and Ag's filled d levels too high, so such a compound's gap is typically 0.6 to 1.1 eV too narrow, and can close."], "structure": {"cell": {"a": 5.641, "c": 11.197}, "sites": [["Cu", "2a", 0, 0, 0], ["Zn", "4d", 0, 0.5, 0.25], ["Ga", "2b", 0, 0, 0.5], ["Se", "8i", 0.2492, 0.2492, 0.1226]], "relaxed_in": "r²SCAN", "starting_structure": "a calculated one from the Materials Project"}, "values": {"host_band_gap_eV": 1.8, "stable_charges": [1, 0], "transition_levels": [{"charges": "+1/0", "above_valence_band_eV": 1.78, "below_conduction_band_eV": 0.02, "kind": "shallow donor"}], "formation_energy_with_fermi_level_at_valence_band_top_eV": {"+1": -0.67, "0": 1.11, "-1": 3.26}, "formation_energy_with_fermi_level_in_mid_gap_eV": 0.23, "growth_for_these_energies": {"favours_the_defect": "most", "chemical_potentials_from_elements_at_0_K_eV": {"Ga": -0.51, "Zn": -0.81}, "in_equilibrium_with": ["elemental Cu", "solid ZnSe from the Materials Project", "solid CuGaSe₂ from the Materials Project", "solid ZnGa₂Se₄ from the Materials Project"]}, "opposite_growth": {"chemical_potentials_from_elements_at_0_K_eV": {"Ga": -1.34, "Zn": -1.22}, "in_equilibrium_with": ["solid ZnSe from the Materials Project", "solid CuGaSe₂ from the Materials Project", "solid Cu₂GaSe₃ from OQMD"], "adds_to_formation_energy_eV": 0.42}}, "ground_state": {"method": "r²SCAN", "program": "our DFT code", "energy_above_hull_meV_per_atom": 4, "magnetic_order": "none"}, "notes_on_the_results": {"notes": ["Aligned by the mean electrostatic potential, HSE06's valence-band top lies 0.55 eV below r²SCAN's, and its conduction-band bottom 0.22 eV above r²SCAN's, whose gap is 1.04 eV with the supercell's settings. Unless it is said below, a deep level stays put while those edges move, so its depth changes by that edge's shift.", "The level (+1/0) is shallow: no deeper state of its electron was found by a search that began in PBEsol, and a hydrogen-like model with a calculated band mass of 0.12 free-electron masses binds it by roughly 0.016 eV. No negative state was found to be stable in the gap (though the crossing (+1/−1) lies only 0.16 eV inside the conduction band).", "At a charge of +1, it has 4 Se at 2.43 Å, where Zn had 4 Se at 2.45 Å.", "At a charge of −1 it or the atoms near it can rearrange, but the best such structure that was found misses being stable by 0.34 eV where it comes nearest: it has 3 Se at 2.56 to 2.67 Å, 1 Cu at 2.65 Å, 1 Zn at 2.84 Å and 1 Ga at 2.89 Å, where Zn had 4 Se at 2.45 Å (of which 1 Se is now 3.88 Å away), and lies 1.7 Å off the site.", "These energies put the crystal 4 meV per atom above its competing phases of other formulas, which is within the functional's error, so it is taken as level with them, which narrows the chemical potentials' range or fixes them.", "With the Fermi level less than 0.67 eV above the valence-band top its energy is below zero, so it would form until it had pushed the Fermi level back."]}, "run_times": {"this_property": ["Our DFT code, r²SCAN single point (8 atoms, 75 k-points): 8 s on 4 vCPUs (Intel Xeon 6975P-C).", "Our DFT code, HSE06 single point (8 atoms, 75 k-points): 33 s on 16 vCPUs (AMD EPYC).", "Our DFT code, r²SCAN single point with band energies (8 atoms, 5×5×5 k-mesh, bands at 4 k-points): 11 s on 4 vCPUs (AMD EPYC).", "Our DFT code, r²SCAN DFPT Γ-point phonons, permittivity and Born charges with their ground state (8 atoms, 147 k-points, 8×8×8 k-mesh for the density and further k-points of its own for the field's response): 67 s on 16 vCPUs (AMD EPYC).", "pydefect, finite-size charge corrections, 17 runs: 2 to 3 s each on 4 vCPUs (AMD EPYC), summing to 37 s.", "Its runs, timed or not, include those on the perfect crystal, and any on an element, but not those behind its hull of competing phases."]}}